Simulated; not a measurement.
{"material": "rutile TiO₂ with 1 Be for Ti and 2 interstitial H in 8 formula units, in the lowest arrangement found, stress-free", "wanted": "its permittivity, soft modes and gap, as a capacitor's dielectric", "series": ["rutile TiO₂ with 1 Be for Ti in 8 formula units, made neutral, in the lowest arrangement found, stress-free: what makes it neutral changes", "rutile TiO₂ with 1 M for Ti and 2 interstitial H in 8 formula units, in the lowest arrangement found, stress-free: M changes", "rutile TiO₂ with n times 1 Be for Ti and 2 interstitial H, in the lowest arrangement found, stress-free: the share changes"], "method": "Plane-wave PAW DFT in VASP 6.6.1 (a patched build, r10), at 0 K and without spin, in a neutral periodic cell, Ti₇BeH₂O₁₆. It has a cutoff of 600 eV, mostly the GW potentials, a correction for Pulay stress, and 16 k-points, moved a quarter of a step off Γ. The learned potential PET-MAD relaxed all 79 distinct arrangements of the added and missing atoms. It then searched for distortions from 222 shaken starts, and PBEsol relaxed its lowest 7 minima and went on from the lowest. The arrangements had two searches, of which the second and longer favoured symmetric ones, and replaced the first only if PBEsol put it 3 meV per formula unit lower. Each functional relaxed the atoms and the lattice itself, and went on downhill wherever a vibration at Γ was unstable, alone or with a strain, whose stiffness was taken from the learned potential. So only distortions with this cell's period were tried. Force constants are by central differences: along all 75 directions in PBEsol, and along the soft and polar ones (13 in r²SCAN+rVV10 and 13 in the LDA) in the others, with PBEsol's between the rest. Optical permittivities and Born charges are by perturbation theory, which VASP doesn't have for meta-GGAs. So each permittivity that is labelled r²SCAN+rVV10 has that functional's structure and forces, but PBEsol's optical part and Born charges on that structure. For fields of 1 MV/cm, the atoms are relaxed at fixed strain under the field's forces on their zero-field Born charges, with the symmetry that the field leaves. Gaps are on a finer mesh through Γ. A hybrid's is for the r²SCAN+rVV10 structure, as PBEsol's gap there plus the hybrid's change from it on a coarse mesh. The dielectric-dependent hybrid is PBE0 with its share of exact exchange set to 1 over PBEsol's mean optical permittivity there.", "definitions": "Permittivities are relative and at fixed strain, for one domain with classical ions at 0 K, and have no part from moving walls, hopping defects or carriers. a, b and c are the conventional axes of the ideal rutile structure, as this cell deforms them. Where it shears them, values along a, b and c are along the three perpendicular directions that lie nearest to them. A mean is a third of the trace. A numerical range is for every force constant being 0.1 eV/Å² stiffer or softer, and a permittivity is given as over a value where a direction that carries a dipole is too flat to resolve. The permittivity between two fields is the change in electric displacement over the change in field, each applied to the relaxed cell. An axis's soft mode is the lowest transverse vibration that gives at least a tenth of the ions' permittivity along it, or else the one that gives most. Where several give about a tenth, a slight change in the forces can change which that is. A negative frequency is an imaginary one. A polar distortion is one that allows a polarisation which the ions on their ideal sites wouldn't, and may be only a dopant's off-centring. Shifts are from the nearest ideal sites, less the anions' mean shift. Their polarisation has no part from the electrons, and includes that of the atoms that move around a dopant or vacancy, which isn't ferroelectricity. Space groups hold within 0.012 Å, and coordinations are Hoppe's effective ones. A cell's framework is the bonds of the cations on Ti's sites, up to 1.3 times each one's mean length. The cell counts as its phase while it keeps most of the ideal framework's bonds, gains few others, and keeps roughly its shape, so it may be tilted, distorted, or rebuilt around a dopant.", "known_errors": ["Against measurements, where the first method is judged by marks that were set beforehand. In these checks alone, a cell with any polar distortion counts as having a 1/ε of 0, since none of the measured crystals is ferroelectric.", "1/ε of rutile, anatase, SnO₂ and GeO₂ at room temperature, in r²SCAN+rVV10, PBEsol and the LDA: 7 values are off by a mean 27%, 31% and 21%, or with signs −23%, −31% and −19% (mark 20%). That misses.", "1/ε of rutile, titanates and BaZrO₃ under 50 K, in r²SCAN+rVV10, PBEsol and the LDA: 6 values are off by a mean 32%, 49% and 31%, or with signs −27%, −49% and −2.7% (mark 20%). That misses.", "1/ε between undoped oxides or their axes, in r²SCAN+rVV10, PBEsol and the LDA: 20 changes are off by 23%, 24% and 26% of their mean size (mark 50%); the sign is right in 20, 20 and 20 of 20 (mark 80%). That passes. Scored again afterwards, with each polar cell's own permittivity: 20 changes are off by 24%, 26% and 26% of their mean size; the sign is right in 20, 19 and 20 of 20.", "1/ε with doping or alloying, in rutile, perovskites and MgO, where Al in rutile has only a sign, in r²SCAN+rVV10, PBEsol and the LDA: 7 changes are off by 132%, 122% and 136% of their mean size (mark 50%); the sign is right in 8, 5 and 7 of 10 (mark 80%). That misses. Scored again afterwards, with each polar cell's own permittivity: 7 changes are off by 62%, 72% and 63% of their mean size; the sign is right in 8, 6 and 7 of 10.", "SrTiO₃'s permittivity between ±1 MV/cm at room temperature, from a fit that is probably extrapolated, and which of two directions in rutile a field lowers more, in r²SCAN+rVV10, PBEsol and the LDA: 1 value is off by 39%, 54% and 17%, or with signs 39%, 54% and 17% (mark 30%); the sign is right in 1, 1 and 1 of 1 (mark 100%). That misses.", "Undoped oxides' soft modes at room temperature, in r²SCAN+rVV10, PBEsol and the LDA: 11 values are off by a mean 17%, 27% and 15%, or with signs −14%, −27% and −9% (mark 15%). That misses.", "Undoped oxides' lattice constants at room temperature, in r²SCAN+rVV10, PBEsol and the LDA: 12 values are off by a mean 0.2%, 0.3% and 1.2%, or with signs −0.2%, −0.3% and −1.2% (mark 0.5%). That passes.", "Undoped oxides' optical permittivity, which for the first method is PBEsol's on its structure, in r²SCAN+rVV10, PBEsol and the LDA: 7 values are off by a mean 15%, 16% and 15%, or with signs 15%, 16% and 15% (mark 10%). That misses.", "Undoped oxides' gaps, mostly optical ones, in HSE06, the dielectric-dependent hybrid, r²SCAN+rVV10, PBEsol and the LDA: 18 values are off by a mean 8%, 6%, 29%, 42% and 40%, or with signs −2.6%, 3.0%, −29%, −42% and −40% (mark 10%); 11 changes are off by 38%, 20%, 38%, 48% and 43% of their mean size (mark 50%); the sign is right in 10, 11, 10, 9 and 10 of 11 (mark 80%). That passes.", "Undoped rutile TiO₂ is much too soft here. Its permittivity in r²SCAN+rVV10 is about 270 along a and 440 along c, against a measured 90 and 167 at room temperature, and 115 and 251 at 4 K (Samara and Peercy). So it probably turns polar too readily with strain or dopants. In PBEsol even the stress-free crystal distorts, by its vibration at (½, ½, ¼), which the real one doesn't.", "A ferroelectric cell's permittivity is that of one frozen domain. So a dopant or strain that makes it more polar can lower it here, and yet raise it at room temperature, by bringing the Curie point nearer. No such permittivity has a check against measurements.", "A finer k-mesh moved a soft mode's force constant by up to 0.1 eV/Å² in rutile, anatase and SrTiO₃, which is about 3% of a permittivity of 100, and 30% of one of 1,000. Equivalent axes can differ by as much. Four cases were repeated whole on finer meshes, which moved their gaps by under 1%.", "In the first 63 repeats in Quantum ESPRESSO, with other potentials, PBEsol's 1/ε differed by a median 3%. Soft crystals differed more: KTaO₃'s permittivity was about 330 here and 2,500 there, and BaO's 109 and 75.", "A doped cell is one arrangement, and not an average over them. So the arrangement, and the cell's shape, can decide the sign of a change, and of a trend with the share.", "The learned potential slightly favours polar forms. Of the first 135 cells that were searched again from another seed, two ended lower, by 1 and 4 meV per formula unit. "], "doubts": ["Some of these results are doubtful; see the notes after them."], "static_permittivity_along_a_b_c": {"r²SCAN+rVV10": [47.7, 63.5, 48.9], "PBEsol": [51.5, 70.6, 55.5], "LDA": [48.5, 65.2, 54.2]}, "mean_static_permittivity": {"r²SCAN+rVV10": 53.4, "PBEsol": 59.2, "LDA": 56.0}, "principal_static_permittivities": {"r²SCAN+rVV10": [43.0, 47.5, 69.6], "PBEsol": [47.5, 52.7, 77.3], "LDA": [43.9, 51.5, 72.5]}, "optical_permittivity_along_a_b_c": {"PBEsol on the r²SCAN+rVV10 structure": [6.14, 6.15, 6.75], "PBEsol": [6.12, 6.12, 6.73], "LDA": [6.28, 6.28, 6.87]}, "along b (the most polarisable axis in PBEsol)": {"static_permittivity's_numerical_range": {"r²SCAN+rVV10": [61.5, 65.8], "PBEsol": [67.8, 73.8], "LDA": [63.1, 67.5]}, "permittivity_between_fields_of_±1_MV_per_cm": {"r²SCAN+rVV10": 63.9, "PBEsol": 71.1, "LDA": 65.6}, "polarisation_gained_in_each_field_uC_per_cm2": {"r²SCAN+rVV10": [5.46, 5.67], "PBEsol": [6.08, 6.34], "LDA": [5.54, 5.9]}, "energy_stored_in_each_field_J_per_cm3": {"r²SCAN+rVV10": [2.72, 2.86], "PBEsol": [3.01, 3.2], "LDA": [2.74, 2.99]}}, "soft_mode_along_a_b_c_per_cm": {"r²SCAN+rVV10": [199, 94, 177], "PBEsol": [151, 86, 165], "LDA": [188, 92, 165]}, "its_share_of_the_ions'_permittivity": {"r²SCAN+rVV10": [0.14, 0.22, 0.15], "PBEsol": [0.11, 0.24, 0.2], "LDA": [0.2, 0.16, 0.18]}, "the_cell's_lowest_and_highest_optical_vibration_per_cm": {"PBEsol": [86, 3385]}, "gap_eV": {"r²SCAN+rVV10": 2.66, "PBEsol": 2.27, "LDA": 2.23, "HSE06": 3.91, "dielectric-dependent hybrid": 3.78}, "dielectric-dependent_hybrid's_share_of_exact_exchange": 0.158, "space_group": {"r²SCAN+rVV10": "P1, whose arrangement is itself polar", "PBEsol": "P1, whose arrangement is itself polar", "LDA": "P1, whose arrangement is itself polar"}, "a_b_c_A": {"r²SCAN+rVV10": [4.58, 4.703, 2.931], "PBEsol": [4.591, 4.709, 2.923], "LDA": [4.543, 4.654, 2.901]}, "angles_deg": {"r²SCAN+rVV10": [90.5, 89.8, 90.6], "PBEsol": [90.6, 89.8, 90.6], "LDA": [90.6, 89.8, 90.4]}, "volume_per_formula_unit_A3": {"r²SCAN+rVV10": 31.56, "PBEsol": 31.6, "LDA": 30.66}, "mean_polar_shift_of_Ti_along_a_b_c_A": {"r²SCAN+rVV10": [0.01, 0.04, -0.06], "PBEsol": [0.008, 0.045, -0.063], "LDA": [0.012, 0.035, -0.057]}, "polarisation_of_the_ions'_shifts_by_formal_charges_uC_per_cm2": {"r²SCAN+rVV10": 16.4, "PBEsol": 15.6, "LDA": 16.9}, "what_explains_them_in_r²SCAN+rVV10": {"by_element": {"Ti": {"mean_bond_A": 1.934, "shortest_bond_A": 1.77, "coordination": 5.4, "largest_shift_A": 0.22, "mean_PBEsol_born_charge_along_a_b_c_e": [5.58, 5.68, 6.38]}, "Be": {"mean_bond_A": 1.64, "shortest_bond_A": 1.586, "coordination": 3.8, "largest_shift_A": 1.59, "mean_PBEsol_born_charge_along_a_b_c_e": [2.47, 1.85, 2.26]}, "O": {"largest_shift_A": 0.3, "mean_PBEsol_born_charge_along_a_b_c_e": [-2.68, -2.69, -3.01]}, "H": {"mean_bond_A": 0.977, "shortest_bond_A": 0.975, "coordination": 1.0, "largest_shift_A": 0.6, "mean_PBEsol_born_charge_along_a_b_c_e": [0.68, 0.68, 0.58]}}, "framework's_bonds": {"ideal": 48, "lost": 3, "new": 1}, "valence_edge": {"over_the_mean_potential_at_the_oxygen_cores_eV": 122.53, "elements'_shares": {"O": 0.97}}, "conduction_edge": {"over_the_mean_potential_at_the_oxygen_cores_eV": 125.19, "elements'_shares": {"Ti": 0.92, "O": 0.08}}}, "changes": {"from": "rutile TiO₂, stress-free", "1000 over the mean static permittivity": {"r²SCAN+rVV10": 15.6, "PBEsol": 14.8, "LDA": 13.8, "methods_agree_on_the_sign": "yes"}, "the permittivity between fields of ±1 MV/cm along the most polarisable axis": {"r²SCAN+rVV10": -240.1, "PBEsol": -343.9, "LDA": -206.4, "methods_agree_on_the_sign": "yes"}, "the gap, in eV": {"r²SCAN+rVV10": 0.45, "PBEsol": 0.4, "LDA": 0.39, "HSE06": 0.51, "dielectric-dependent hybrid": 0.78, "methods_agree_on_the_sign": "yes"}}, "r²SCAN+rVV10_structure": {"cell_A": [[4.554, 4.677, -0.011], [4.606, -4.729, 0.027], [-4.59, 0.051, -5.87]], "fractional_positions": {"Ti": "0.3843 0.8907 0.7468; 0.1524 0.6031 0.2559; 0.8904 0.3390 0.7465; 0.2815 0.2679 0.5379; 0.6352 0.1553 0.2597; 0.0069 0.9864 0.0208; 0.7706 0.7306 0.5078", "Be": "0.3736 0.6910 0.9926", "O": "0.3634 0.1604 0.7409; 0.3780 0.5779 0.7531; 0.0582 0.7335 0.4920; 0.4591 0.7574 0.5017; 0.1531 0.3153 0.2516; 0.1158 0.9247 0.2530; 0.1953 0.5308 0.9999; 0.9021 0.0661 0.7543; 0.8700 0.6768 0.7500; 0.5658 0.2349 0.5084; 0.9531 0.2511 0.5001; 0.6267 0.4260 0.2659; 0.3158 0.9505 0.0045; 0.7039 0.0158 0.0022; 0.6342 0.8081 0.2271; 0.8167 0.4769 0.0056", "H": "0.6999 0.3809 0.0049; 0.7409 0.7520 0.1668"}}, "notes_on_the_results": {"doubts": ["The rutile cell is partly rebuilt, since its framework has 1 bond that the ideal phase lacks.", "In r²SCAN+rVV10, PBEsol and the LDA the cell is polar, so its permittivity may be a frozen ferroelectric's, and far from that at room temperature."]}, "run_times": ["a search with the learned potential PET-MAD, 2 runs (26 atoms): 241 to 272 s each on 16 vCPUs (AMD EPYC).", "a search with the learned potential PET-MAD, 2 runs (26 atoms): 204 to 211 s each on 32 vCPUs (AMD EPYC, Intel Xeon).", "PBEsol relaxation in VASP, 15 runs (26 atoms): 152 to 734 s each on 16 vCPUs (AMD EPYC, Intel Xeon).", "PBEsol forces on displaced atoms in VASP, 22 runs (26 atoms): 575 to 1,181 s each on 16 vCPUs (AMD EPYC, Intel Xeon).", "r²SCAN+rVV10 relaxation in VASP, 2 runs (26 atoms): 885 to 1,112 s each on 16 vCPUs (AMD EPYC, Intel Xeon).", "PBEsol permittivity and Born charges by perturbation theory in VASP, 3 runs (26 atoms): 571 to 1,138 s each on 16 vCPUs (AMD EPYC).", "r²SCAN+rVV10 forces on displaced atoms in VASP, 13 runs (26 atoms): 506 to 919 s each on 16 vCPUs (AMD EPYC, Intel Xeon).", "r²SCAN+rVV10 relaxation under constant forces in VASP, 2 runs (26 atoms): 995 to 1,510 s each on 16 vCPUs (AMD EPYC, Intel Xeon).", "r²SCAN+rVV10 levels on a fine mesh in VASP (26 atoms): 543 s on 16 vCPUs (AMD EPYC).", "PBEsol relaxation under constant forces in VASP, 2 runs (26 atoms): 270 to 361 s each on 16 vCPUs (AMD EPYC).", "PBEsol levels on a fine mesh in VASP, 3 runs (26 atoms): 196 to 304 s each on 16 vCPUs (AMD EPYC).", "LDA relaxation in VASP, 2 runs (26 atoms): 145 to 378 s each on 16 vCPUs (AMD EPYC).", "LDA forces on displaced atoms in VASP, 8 runs (26 atoms): 102 to 639 s each on 16 vCPUs (AMD EPYC, Intel Xeon).", "LDA permittivity and Born charges by perturbation theory in VASP (26 atoms): 928 s on 16 vCPUs (AMD EPYC).", "LDA relaxation under constant forces in VASP, 2 runs (26 atoms): 214 to 335 s each on 16 vCPUs (AMD EPYC).", "LDA levels on a fine mesh in VASP (26 atoms): 224 s on 16 vCPUs (AMD EPYC).", "HSE06 single point in VASP, 2 runs (26 atoms): 474 to 970 s each on 32 vCPUs (AMD EPYC).", "dielectric-dependent hybrid single point in VASP (26 atoms): 463 s on 32 vCPUs (Intel Xeon)."]}